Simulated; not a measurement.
{"formula": "GdAuZn2", "space_group": "Cmcm", "property": "plasma frequency and Fermi velocity", "method": {"name": "r²SCAN", "program": "The DFT code and BoltzTraP2 26.3.1", "known_error": "In our tests on 28 metals, its plasma frequencies missed the measured ones by 13% in the median and were mostly too high, most of all in the magnets Fe and FeSn, at 1.7 and 2.6 times the measured."}, "notes": ["BoltzTraP2 interpolated the bands from 561 irreducible k-points. The sums over the Fermi surface are at 300 K, without spin–orbit coupling. The plasma frequency is Drude's, unscreened. All electrons are taken to have one mean free path λ, which isn't calculated. Correlations that make electrons heavier are left out.", "These are the figures of the magnetic order that is given, and can change much with that order.", "The remaining notes are on the crystal's structure and ground state.", "r²SCAN can choose the wrong magnetic order in a metal."], "values": {"plasma_frequency_eV": 4.27, "rms_fermi_velocity_1e5_m_per_s": 4.58, "resistivity_times_mean_free_path_1e-16_ohm_m2": 13.7, "lowest_plasma_frequency_eV": 4.04, "highest_plasma_frequency_eV": 4.4, "resistivity_times_mean_free_path_along_best_axis_1e-16_ohm_m2": 13.1, "resistivity_times_mean_free_path_along_worst_axis_1e-16_ohm_m2": 14.8, "spin_polarisation_of_current_percent": -3}, "structure": {"cell": {"a": 4.509, "b": 10.041, "c": 6.731}, "sites": [["Gd", "4c", 0, 0.0894, 0.25], ["Au", "4c", 0, 0.794, 0.25], ["Zn", "8f", 0, 0.378, 0.0602]], "relaxed_in": "r²SCAN", "starting_structure": "a calculated one from the Alexandria database"}, "ground_state": {"method": "r²SCAN", "program": "dft", "energy_above_hull_meV_per_atom": 9, "magnetic_order": "ferromagnetic"}, "notes_on_the_results": {"notes": ["The plasma frequency is 4.40 eV along a, 4.35 along c and 4.04 along b, with a root mean square of 4.27.", "The resistivity times λ is 13.1 × 10⁻¹⁶ Ω m² along a, 13.4 along c and 14.8 along b, with a harmonic mean of 13.7.", "The mean plasma frequency is 2.98 eV for the majority spin and 3.06 eV for the minority spin, which add in squares. In these sums the two spins have 0.34 and 0.29 states per eV and atom, with root-mean-square velocities of 4.35 and 4.82 × 10⁵ m/s. With one relaxation time, the current's spin polarisation is 3%, in favour of the minority spin."]}, "run_times": {"this_property": ["r²SCAN single point with band energies, 6 runs (8 atoms, 768 k-points, spin-polarised): from 29 s (bands at 90 k-points) to 89 s (bands at 280 k-points) on 16 vCPUs (Intel Xeon), summing to 4.8 min.", "BoltzTraP2, band interpolation and Boltzmann transport, 3 runs (8 atoms, 11 bands): from 8 s (90 irreducible k-points) to 11 s (561 irreducible k-points) on 4 vCPUs (AMD EPYC), summing to 29 s.", "Together these used 78 vCPU-minutes."]}}